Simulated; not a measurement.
{"formula": "C13H14N4OS", "space_group": "P2_1", "property": "Bader charges", "method": {"name": "r²SCAN+rVV10, with Bader's analysis of the density", "program": "our DFT code", "known_error": "In our tests on over 100 crystals, our DFT code's and VASP's mean charges of an element differed by 0.01 e in the median, and by about 0.3 e at most, in perchlorates, where our DFT code's match a calculation with all the electrons."}, "notes": ["Sites are numbered by element in the order of the structure's list, and are given only where an element's atoms differ by 0.05 e or more.", "A Bader charge is not an oxidation state: in a salt it's usually smaller, and in an alloy it also counts how the atoms share the space.", "Our own script averages the atoms' charges, and gives any maximum of the density on a bond between two like atoms of a non-metal or metalloid to those atoms.", "The remaining notes are on the crystal's structure and ground state.", "In a crystal of molecules, the gap in r²SCAN+rVV10 was typically 35 to 45% narrower than by G₀W₀ in our tests."], "values": {"mean_charges_e": {"C": 0.38, "H": 0.08, "O": -1.24, "N": -1.27, "S": 0.28}, "charges_of_unlike_sites_e": {"C1": 0.35, "C2": 1.49, "C3": 0.34, "C4": -0.26, "C5": -0.31, "C6": 0.57, "C7": 1.57, "C8": 0.0, "C9": 0.36, "C10": 0.56, "C11": 0.35, "C12": 0.01, "C13": -0.04, "H1": 0.08, "H2": 0.04, "H3": 0.08, "H4": 0.05, "H5": 0.07, "H6": 0.15, "H7": 0.08, "H8": 0.04, "H9": 0.08, "H10": 0.07, "H11": 0.11, "H12": 0.05, "H13": 0.08, "H14": 0.07}, "mean_basin_volumes_Å3": {"C": 9.4, "H": 6.2, "O": 17.3, "N": 13.2, "S": 26.0}}, "structure": {"cell": {"a": 6.167, "b": 7.481, "c": 13.573, "beta": 101.7}, "sites": [["C", "2a", 0.012, 0, 0.4617], ["C", "2a", 0.0272, 0.9799, 0.2158], ["C", "2a", 0.0351, 0.8615, 0.3821], ["C", "2a", 0.1417, 0.0342, 0.1358], ["C", "2a", 0.2189, 0.1658, 0.9796], ["C", "2a", 0.3278, 0.892, 0.7523], ["C", "2a", 0.3378, 0.0207, 0.6014], ["C", "2a", 0.3444, 0.9842, 0.1175], ["C", "2a", 0.3447, 0.1463, 0.4339], ["C", "2a", 0.3477, 0.5287, 0.2771], ["C", "2a", 0.3676, 0.0111, 0.352], ["C", "2a", 0.3887, 0.06, 0.0285], ["C", "2a", 0.4526, 0.4387, 0.2106], ["H", "2a", 0.0648, 0.4429, 0.4801], ["H", "2a", 0.0887, 0.6119, 0.5744], ["H", "2a", 0.1265, 0.3153, 0.6572], ["H", "2a", 0.1336, 0.7479, 0.4169], ["H", "2a", 0.1743, 0.5674, 0.2556], ["H", "2a", 0.2119, 0.2447, 0.9121], ["H", "2a", 0.2346, 0.8184, 0.7989], ["H", "2a", 0.2469, 0.26, 0.3987], ["H", "2a", 0.3677, 0.4032, 0.1355], ["H", "2a", 0.4387, 0.0767, 0.2946], ["H", "2a", 0.4581, 0.8966, 0.1659], ["H", "2a", 0.4759, 0.9009, 0.3843], ["H", "2a", 0.4589, 0.5387, 0.9974], ["H", "2a", 0.5071, 0.193, 0.472], ["O", "2a", 0.1773, 0.4651, 0.803], ["N", "2a", 0.1499, 0.9381, 0.308], ["N", "2a", 0.2209, 0.9304, 0.6594], ["N", "2a", 0.2302, 0.0687, 0.5072], ["N", "2a", 0.4485, 0.5705, 0.3704], ["S", "2a", 0.0033, 0.1712, 0.0411]], "relaxed_in": "r²SCAN+rVV10", "starting_structure": "a measured one from the Crystallography Open Database"}, "ground_state": {"method": "r²SCAN+rVV10", "program": "our DFT code", "energy_above_hull_meV_per_atom": 216, "magnetic_order": "none"}, "run_times": {"this_property": ["Our DFT code, r²SCAN+rVV10 single point with Bader charges (66 atoms, 75 k-points): 39 s on 16 vCPUs (AMD EPYC)."]}}